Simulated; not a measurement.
{"material": "Sr(111) on LaOCl(001) (matlockite structure)", "family": "metal films on oxides and halides", "design": {"metal": "Sr(111)", "substrate": "LaOCl(001)"}, "interface": "Sr(111) on LaOCl(001) (matlockite structure)", "metal_structure": "fcc", "model": "A clean film on a clean face, at 0 K. It is strained to a common cell with at least six of its atoms to a layer, and never to a smaller one or a multiple of that, even where the two lattices match, so it usually meets the face at many different sites. The work of adhesion is the work to part them, or twice the metal's surface energy if that is less. The contact angle follows from it by the Young–Dupré equation.", "method": "r²SCAN+rVV10 with PAW at 450 eV, in the DFT code. The learned potential PET-MAD searched for the face's reconstruction and the film's placing, and DFT relaxed the lowest that it found, with the ceramic's lower half held and the film's outer layers rigid. There is no dipole correction. Each material's crystal and surface energy, and an insulator's band edges, were calculated once beforehand, and aren't among this design's timed runs.", "check_against_measurements": {"summary": "The work of adhesion was compared with published wetting, mostly read at second hand (Harding 1970, Ogino 1973, Li 1992, Gladkikh 2015, and others). Nearly all is of liquid drops, whose works were divided by 0.78, the median ratio of the liquids' measured tensions to the calculated surface energies. On 46 pairs, changes were 0.73 J/m² off, against 0.84 for predicting none, but changes of substrate alone were no better than predicting none, and Fe, Co and Ni on silica came out about 1 J/m² too low. So the least change is supported only for a change of metal. A single contact angle, fitted to all pairs, does better, at 0.60. Pairs that reacted in the laboratory were left out, though some are allowed here, such as Ti on MgO. The angle was not scored, and the height and the barrier are unchecked. Three pairs that were found later, on Y₂O₃ and BaTiO₃, were missed by 0.4 to 0.6 J/m², and leave those figures nearly as they are. Only 16 of the listed crystals were compared, so the rest are unchecked, as are films of Sb, Bi and compounds.", "properties": {"work of adhesion": {"bar": "missed, with an error in a change of 0.73 J/m² where at most 0.45 was allowed, and 73% of signs right where 80% were needed", "least_change_taken_as_resolved": "0.8 J/m²"}}, "failed": {"a work of adhesion's change between two substrates": "an error in a change of 0.68 J/m², against a bar of 0.45 and 0.60 for predicting no change"}}, "known_limit": "The work to part is the strained film's, while the metal's surface energy is the unstrained one. The contact angle, the cap on the work of adhesion and any interface energy therefore mix the two, and may be biased where the strain changes the film's area by over 5%, as it does in this cell. The size of that bias wasn't calculated.", "warnings": ["To fit the cell, the film is strained by over 7% in one direction, far more than a thick film would hold. The work to part is that strained film's, while the metal's surface energy, which sets the contact angle and caps the work of adhesion, is the unstrained one.", "A barrier below about 1 eV may be no barrier at all, since r²SCAN's Fermi level stops near its own conduction edge, which lies up to 0.8 eV below HSE06's."], "work_of_adhesion_J_per_m2": 0.39, "work_to_part_J_per_m2": 0.39, "work_to_part_before_sides_relax_J_per_m2": 0.42, "work_to_part_by_PET_MAD_J_per_m2": 0.35, "given_back_as_sides_relax_J_per_m2": {"film": 0.02, "ceramic": 0.01}, "contact_angle_degrees": 96, "metal_surface_energy_J_per_m2": 0.43, "ceramic_surface_energy_mean_of_both_faces_J_per_m2": 0.38, "first_layer_above_highest_ceramic_atom_angstrom": 2.78, "first_layer_to_nearest_ceramic_atom": {"Sr–Cl": {"least_angstrom": 2.92, "mean_angstrom": 3.21, "film_atoms": 9, "film_atoms_near_the_least": 7, "near_means_within_angstrom": 0.35}, "Sr–La": {"least_angstrom": 4.49, "mean_angstrom": 4.62, "film_atoms": 9, "film_atoms_near_the_least": 8, "near_means_within_angstrom": 0.35}, "Sr–O": {"least_angstrom": 5.32, "mean_angstrom": 5.57, "film_atoms": 9, "film_atoms_near_the_least": 7, "near_means_within_angstrom": 0.35}}, "in_the_top_angstrom_of_a_cell_of_the_bare_face": "1 Cl", "area_angstrom2": 134.6, "film_principal_strains": [0.041, -0.0984], "angle_as_laid_between_film_shortest_in_plane_bond_and_face_shortest_repeat_degrees": 18.4, "k_mesh": [3, 2, 1], "electron_barrier_with_HSE06_edges_eV": 0.53, "ceramic_HSE06_gap_on_its_mesh_eV": 5.64, "barrier_range_over_the_middle_atoms_eV": 0.08, "barrier_definition": "The bulk's HSE06 conduction edge, lined up on the electrostatic potential at the slab's middle atoms, less the slab's r²SCAN+rVV10 Fermi level. The range is the span of those atoms' line-ups. That span is between single sites of a thin, relaxed slab, and isn't the mean's error. In 173 test designs the innermost atoms alone moved the mean by at most about 0.25 eV.", "bulk_HSE06_and_r2SCAN_edges_seconds_on_16_CPUs": 13, "crystals": ["LaOCl is indexed in P4/nmm, with a = 4.102 Å, c = 6.897 Å, as DFT relaxed it. It started from the Crystallography Open Database's entry 2101549, which PET-MAD relaxed first."], "structure_relaxed_by_PET_MAD": {"cell_angstrom": [[-8.203, 8.203, 0.0], [-4.102, -12.305, 0.0], [0.0, 0.0, 36.558]], "elements": ["Cl", "Cl", "Cl", "Cl", "Cl", "Cl", "Cl", "Cl", "La", "La", "La", "La", "La", "La", "La", "La", "O", "O", "O", "O", "O", "O", "O", "O", "O", "O", "O", "O", "O", "O", "O", "O", "La", "La", "La", "La", "La", "La", "La", "La", "Cl", "Cl", "Cl", "Cl", "Cl", "Cl", "Cl", "Cl", "Cl", "Cl", "Cl", "Cl", "Cl", "Cl", "Cl", "Cl", "La", "La", "La", "La", "La", "La", "La", "La", "O", "O", "O", "O", "O", "O", "O", "O", "O", "O", "O", "O", "O", "O", "O", "O", "La", "La", "La", "La", "La", "La", "La", "La", "Cl", "Cl", "Cl", "Cl", "Cl", "Cl", "Cl", "Cl", "Sr", "Sr", "Sr", "Sr", "Sr", "Sr", "Sr", "Sr", "Sr", "Sr", "Sr", "Sr", "Sr", "Sr", "Sr", "Sr", "Sr", "Sr", "Sr", "Sr", "Sr", "Sr", "Sr", "Sr", "Sr", "Sr", "Sr", "Sr", "Sr", "Sr", "Sr", "Sr", "Sr", "Sr", "Sr", "Sr"], "positions_angstrom": [[-6.153, -4.103, 5.5], [-6.153, -0.001, 5.5], [-6.153, 4.1, 5.5], [-10.255, -0.001, 5.5], [-2.052, -4.103, 5.5], [-2.052, -0.001, 5.5], [-6.153, -8.204, 5.5], [-10.255, -4.103, 5.5], [-8.204, -2.052, 6.896], [-8.204, 2.05, 6.896], [-8.204, 6.151, 6.896], [-4.103, -6.153, 6.896], [-4.103, -2.052, 6.896], [-4.103, 2.05, 6.896], [-8.204, -6.153, 6.896], [-4.103, -10.255, 6.896], [-8.205, -4.103, 8.108], [-8.205, -0.001, 8.108], [-8.205, 4.1, 8.108], [-4.103, -8.204, 8.108], [-4.103, -4.103, 8.108], [-4.103, -0.001, 8.108], [-4.103, 4.1, 8.108], [-0.002, -0.001, 8.108], [-6.154, -2.052, 8.108], [-6.154, 2.05, 8.108], [-6.154, 6.151, 8.108], [-2.052, -6.153, 8.108], [-2.052, -2.052, 8.108], [-2.052, 2.05, 8.108], [-6.154, -6.153, 8.108], [-10.256, -2.052, 8.108], [-6.154, -4.103, 9.319], [-6.154, -0.001, 9.319], [-6.154, 4.1, 9.319], [-10.255, -0.001, 9.319], [-2.052, -4.103, 9.319], [-2.052, -0.001, 9.319], [-6.154, -8.204, 9.319], [-10.255, -4.103, 9.319], [-8.203, -2.051, 10.651], [-8.203, 2.051, 10.651], [-8.203, 6.152, 10.651], [-4.102, -6.152, 10.651], [-4.102, -2.051, 10.651], [-4.102, 2.051, 10.651], [-8.203, -6.152, 10.651], [-4.102, -10.254, 10.651], [-6.155, -4.104, 12.533], [-6.148, 0.002, 12.533], [-6.151, 4.108, 12.539], [-10.258, -0.01, 12.539], [-2.043, -4.095, 12.536], [-2.038, 0.003, 12.547], [-6.149, -8.209, 12.54], [-10.261, -4.101, 12.548], [-8.2, -2.053, 13.761], [-8.198, 2.049, 13.755], [-8.198, 6.153, 13.776], [-4.098, -6.152, 13.756], [-4.096, -2.051, 13.757], [-4.096, 2.051, 13.764], [-8.199, -6.152, 13.766], [-4.097, -10.256, 13.78], [-8.199, -4.099, 15.062], [-8.2, -0.005, 15.047], [-8.196, 4.096, 15.059], [-4.096, -8.2, 15.063], [-4.091, -4.098, 15.043], [-4.091, -0.002, 15.053], [-4.096, 4.1, 15.054], [0.007, -0.001, 15.098], [-6.144, -2.053, 15.038], [-6.151, 2.049, 15.047], [-6.148, 6.152, 15.07], [-2.045, -6.154, 15.042], [-2.045, -2.048, 15.071], [-2.043, 2.049, 15.074], [-6.142, -6.153, 15.047], [-10.244, -2.057, 15.08], [-6.136, -4.096, 16.196], [-6.15, -0.006, 16.192], [-6.148, 4.091, 16.2], [-10.243, 0.01, 16.196], [-2.048, -4.109, 16.197], [-2.06, -0.003, 16.205], [-6.148, -8.193, 16.201], [-10.237, -4.104, 16.209], [-8.065, -2.035, 17.874], [-8.262, 1.949, 17.838], [-8.211, 6.039, 17.861], [-4.059, -6.073, 17.806], [-4.168, -2.064, 17.865], [-4.147, 2.023, 17.766], [-8.16, -6.155, 17.739], [-4.061, -10.175, 17.872], [-8.957, -10.271, 20.67], [-6.277, -2.082, 20.498], [-14.545, -4.903, 20.794], [-7.692, -6.231, 20.665], [-11.858, 3.255, 20.629], [-11.779, -7.486, 20.625], [-13.066, -0.814, 20.648], [-8.893, 0.768, 20.669], [-10.347, -3.405, 20.829], [-11.492, -10.05, 24.077], [-8.743, -1.838, 24.09], [-8.809, -12.822, 24.053], [-10.155, -5.977, 24.085], [-6.059, -4.59, 24.014], [-14.265, -7.38, 24.036], [-7.394, -8.718, 24.066], [-11.516, 0.833, 24.042], [-12.892, -3.257, 24.102], [-9.935, 2.429, 27.556], [-11.302, -1.673, 27.556], [-7.201, -0.306, 27.556], [-12.669, -5.774, 27.556], [-8.568, -4.407, 27.556], [-4.466, -3.04, 27.556], [-9.935, -8.509, 27.556], [-5.834, -7.142, 27.556], [-7.201, -11.243, 27.556], [-9.479, -10.787, 31.058], [-6.745, -2.584, 31.058], [-14.948, -5.319, 31.058], [-8.112, -6.686, 31.058], [-12.214, 2.884, 31.058], [-12.214, -8.053, 31.058], [-13.581, -1.217, 31.058], [-9.479, 0.15, 31.058], [-10.846, -3.952, 31.058]]}, "structure_relaxed_by_DFT": {"cell_angstrom": [[-8.203, 8.203, 0.0], [-4.102, -12.305, 0.0], [0.0, 0.0, 36.558]], "elements": ["Cl", "Cl", "Cl", "Cl", "Cl", "Cl", "Cl", "Cl", "La", "La", "La", "La", "La", "La", "La", "La", "O", "O", "O", "O", "O", "O", "O", "O", "O", "O", "O", "O", "O", "O", "O", "O", "La", "La", "La", "La", "La", "La", "La", "La", "Cl", "Cl", "Cl", "Cl", "Cl", "Cl", "Cl", "Cl", "Cl", "Cl", "Cl", "Cl", "Cl", "Cl", "Cl", "Cl", "La", "La", "La", "La", "La", "La", "La", "La", "O", "O", "O", "O", "O", "O", "O", "O", "O", "O", "O", "O", "O", "O", "O", "O", "La", "La", "La", "La", "La", "La", "La", "La", "Cl", "Cl", "Cl", "Cl", "Cl", "Cl", "Cl", "Cl", "Sr", "Sr", "Sr", "Sr", "Sr", "Sr", "Sr", "Sr", "Sr", "Sr", "Sr", "Sr", "Sr", "Sr", "Sr", "Sr", "Sr", "Sr", "Sr", "Sr", "Sr", "Sr", "Sr", "Sr", "Sr", "Sr", "Sr", "Sr", "Sr", "Sr", "Sr", "Sr", "Sr", "Sr", "Sr", "Sr"], "positions_angstrom": [[-6.153, -4.103, 5.5], [-6.153, -0.001, 5.5], [-6.153, 4.1, 5.5], [-10.255, -0.001, 5.5], [-2.052, -4.103, 5.5], [-2.052, -0.001, 5.5], [-6.153, -8.204, 5.5], [-10.255, -4.103, 5.5], [-8.204, -2.052, 6.896], [-8.204, 2.05, 6.896], [-8.204, 6.151, 6.896], [-4.103, -6.153, 6.896], [-4.103, -2.052, 6.896], [-4.103, 2.05, 6.896], [-8.204, -6.153, 6.896], [-4.103, -10.255, 6.896], [-8.205, -4.103, 8.108], [-8.205, -0.001, 8.108], [-8.205, 4.1, 8.108], [-4.103, -8.204, 8.108], [-4.103, -4.103, 8.108], [-4.103, -0.001, 8.108], [-4.103, 4.1, 8.108], [-0.002, -0.001, 8.108], [-6.154, -2.052, 8.108], [-6.154, 2.05, 8.108], [-6.154, 6.151, 8.108], [-2.052, -6.153, 8.108], [-2.052, -2.052, 8.108], [-2.052, 2.05, 8.108], [-6.154, -6.153, 8.108], [-10.256, -2.052, 8.108], [-6.154, -4.103, 9.319], [-6.154, -0.001, 9.319], [-6.154, 4.1, 9.319], [-10.255, -0.001, 9.319], [-2.052, -4.103, 9.319], [-2.052, -0.001, 9.319], [-6.154, -8.204, 9.319], [-10.255, -4.103, 9.319], [-8.203, -2.051, 10.651], [-8.203, 2.051, 10.651], [-8.203, 6.152, 10.651], [-4.102, -6.152, 10.651], [-4.102, -2.051, 10.651], [-4.102, 2.051, 10.651], [-8.203, -6.152, 10.651], [-4.102, -10.254, 10.651], [-6.151, -4.102, 12.473], [-6.152, -0.004, 12.472], [-6.155, 4.101, 12.474], [-10.254, -0.009, 12.476], [-2.046, -4.1, 12.474], [-2.042, -0.002, 12.477], [-6.148, -8.208, 12.473], [-10.256, -4.102, 12.479], [-8.196, -2.054, 13.814], [-8.203, 2.043, 13.81], [-8.202, 6.144, 13.813], [-4.098, -6.153, 13.81], [-4.103, -2.058, 13.81], [-4.104, 2.045, 13.804], [-8.197, -6.153, 13.809], [-4.095, -10.254, 13.815], [-8.203, -4.099, 15.023], [-8.204, -0.009, 15.025], [-8.2, 4.094, 15.034], [-4.098, -8.207, 15.03], [-4.094, -4.1, 15.026], [-4.096, -0.008, 15.014], [-4.101, 4.094, 15.007], [0.005, -0.004, 15.042], [-6.147, -2.054, 15.034], [-6.158, 2.045, 15.022], [-6.158, 6.15, 15.025], [-2.048, -6.157, 15.016], [-2.049, -2.05, 15.03], [-2.043, 2.046, 15.023], [-6.144, -6.155, 15.016], [-10.248, -2.06, 15.044], [-6.144, -4.107, 16.25], [-6.151, -0.004, 16.246], [-6.143, 4.09, 16.235], [-10.252, -0.001, 16.236], [-2.046, -4.106, 16.24], [-2.056, 0.002, 16.217], [-6.16, -8.2, 16.232], [-10.242, -4.115, 16.23], [-8.141, -2.028, 17.695], [-8.273, 1.983, 17.654], [-8.255, 6.113, 17.669], [-4.049, -6.117, 17.612], [-4.095, -2.037, 17.704], [-4.114, 2.01, 17.549], [-8.193, -6.142, 17.512], [-4.068, -10.222, 17.681], [-8.913, -10.221, 20.424], [-6.339, -2.118, 20.346], [-14.653, -5.036, 20.618], [-7.714, -6.229, 20.394], [-11.93, 3.173, 20.418], [-11.763, -7.404, 20.451], [-13.081, -0.866, 20.442], [-8.796, 0.87, 20.517], [-10.335, -3.32, 20.77], [-11.468, -10.015, 24.002], [-8.757, -1.827, 24.034], [-8.841, -12.831, 23.912], [-10.164, -5.98, 23.965], [-6.097, -4.614, 23.853], [-14.316, -7.44, 23.886], [-7.388, -8.701, 23.927], [-11.526, 0.795, 23.883], [-12.951, -3.315, 23.96], [-9.922, 2.444, 27.458], [-11.289, -1.657, 27.458], [-7.187, -0.29, 27.458], [-12.656, -5.759, 27.458], [-8.554, -4.392, 27.458], [-4.453, -3.024, 27.458], [-9.922, -8.493, 27.458], [-5.82, -7.126, 27.458], [-7.187, -11.228, 27.458], [-9.466, -10.772, 30.96], [-6.731, -2.569, 30.96], [-14.934, -5.303, 30.96], [-8.099, -6.67, 30.96], [-12.2, 2.9, 30.96], [-12.2, -8.038, 30.96], [-13.567, -1.202, 30.96], [-9.466, 0.166, 30.96], [-10.833, -3.936, 30.96]]}, "run_times": ["search of a film's placings with PET-MAD (132 atoms): 168 s on 16 vCPUs (AMD EPYC).", "r²SCAN+rVV10 relaxation of a slab, 5 runs (36 to 132 atoms): 44 to 540 s each on 16 vCPUs (AMD EPYC, Intel Xeon).", "r²SCAN+rVV10 levels of a slab (132 atoms): 352 s on 16 vCPUs (Intel Xeon)."]}